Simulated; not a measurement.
{"material": "amorphous Zr₅₈Hf₄₂ oxide", "family": "amorphous high-κ oxides", "design": {"base": "Zr", "second": "Hf", "second_percent": 42, "third": null, "third_percent": 0, "fourth": null, "fourth_percent": 0, "nitrogen": 0}, "nominal_atomic_percent": {"Hf": 14.0, "O": 66.67, "Zr": 19.33}, "method": "One cell of this glass, which learned potentials quenched from the melt and DFT then relaxed. One cell's values scatter about the glass's. Springs kept the hot anions from pairing. So fast a quench leaves more disorder than a real glass has, and the composition may really crystallise or unmix. VASP then calculated the cells in r²SCAN+rVV10 at one k-point, without spin. A cell counts as relaxed if no force is over 0.15 eV/Å. A learned potential proposes how the ions follow a strain or a field, and directions in which it slides are pinned. That can leave one cell's modulus a fifth too high. The moduli are Voigt's averages, an upper bound. Neighbours are counted within 1.32 times the cation's usual distance to its three nearest anions, and their means are over the cations. The mean bond length averages each kind of bond's median. The formation energy is from the elements' crystals and molecules, whose runs had their own cutoff and k-meshes, with no correction. The electrons' responses are plain r²SCAN's. The spectrum is of independent electrons on a finer mesh, with the empty bands raised by HSE06's shift. Tauc's line is fitted where α is 30,000 to 200,000 per cm, and no gap is given where it ends well below the cells' lowest transitions. The index is at 633 nm, from ε∞ in a finite field, with that spectrum's dispersion.", "check_against_measurements": {"summary": "Against measurements on dense films and bulk glasses of oxides and oxynitrides, this method's mean error, and its root-mean-square error in a change, were: density 1% low and 5% (45 cases); Young's modulus 18% low and 21% (29 cases); index 1% high and 3% (34 cases); dielectric constant κ 3% low and 37% (76 cases); Tauc gap 13% low and 23% (31 cases, and 1 with no value). Over amorphous materials of all sorts, they were 1% high and 2% for 50 bond lengths, and 1% high and 13% for 53 coordination numbers. No formation energy or thermal conductivity was compared.", "properties": {"density": {"bar": "met", "least_change_taken_as_resolved": "12%"}, "Young's modulus": {"bar": "missed, with an error in a change of 21% (23% among films), against a bar of 11% and 64% for predicting no change", "least_change_taken_as_resolved": "26%"}, "refractive index": {"bar": "missed, with an error in a change of 4.1% among films, against a bar of 3.5% and 19% for predicting no change", "least_change_taken_as_resolved": "7%"}, "dielectric constant κ": {"bar": "missed, with an error in a change of 37% (45% among films), against a bar of 15% and 90% for predicting no change", "least_change_taken_as_resolved": "57%"}, "Tauc gap": {"bar": "missed, with an error in a change of 23%, against a bar of 9% and 39% for predicting no change", "least_change_taken_as_resolved": "26%"}, "mean bond length": {"bar": "missed, with an error in a change of 2.7% among films, against a bar of 2% and 22% for predicting no change", "least_change_taken_as_resolved": "4%"}, "mean coordination number": {"bar": "missed, with an error in a change of 13% (15% among films), against a bar of 10% and 69% for predicting no change", "least_change_taken_as_resolved": "17%"}}}, "known_limit": "In the comparison with measurements, five of nine films with much La or Zr had a calculated κ of 1.6 to 1.8 times the measured one, though two of LaLuO₃ had a third too little. So a rise in κ that comes from adding either may not be real.", "atoms_in_the_cell": {"Hf": 14, "O": 66, "Zr": 19}, "density_g_per_cm3": 7.028, "youngs_modulus_gpa": 137.34, "mean_coordination": 6.364, "mean_bond_length_angstrom": 2.12, "formation_energy_ev_per_atom": -3.696, "static_dielectric_constant": 21.301, "refractive_index": 2.132, "tauc_gap_ev": 5.281, "bulk_modulus_gpa": 111.574, "shear_modulus_gpa": 53.033, "electronic_dielectric_constant": 4.399, "hse06_gap_between_levels_at_gamma_ev": 5.164, "failures": [], "structure_from_the_learned_potential": {"cubic_cell_side_angstrom": 10.769, "positions_angstrom": {"Hf": [[9.869, 5.222, 6.782], [4.858, 9.487, 2.388], [5.924, 1.971, 7.845], [3.254, 10.154, 8.296], [7.937, 10.137, 10.149], [2.139, 4.718, 8.797], [9.427, 2.86, 8.994], [10.362, 10.023, 4.938], [1.035, 2.013, 6.269], [8.823, 1.802, 2.525], [5.755, 4.501, 0.381], [5.49, 8.021, 10.649], [8.197, 4.843, 3.866], [9.605, 5.271, 0.929]], "O": [[1.863, 2.606, 2.223], [4.614, 4.177, 4.011], [7.561, 2.794, 3.986], [1.859, 0.551, 7.406], [0.531, 2.133, 8.901], [4.644, 0.398, 7.194], [7.755, 4.864, 0.071], [7.069, 1.688, 1.618], [1.802, 10.497, 2.267], [9.153, 0.929, 9.599], [8.689, 8.665, 4.856], [3.75, 0.606, 9.808], [1.782, 5.378, 4.549], [8.994, 6.634, 2.495], [5.704, 3.018, 9.692], [4.362, 0.674, 2.044], [9.451, 3.847, 2.502], [3.61, 5.538, 7.781], [3.76, 8.474, 0.88], [4.35, 7.764, 3.376], [7.858, 2.424, 7.746], [4.68, 1.466, 4.41], [7.252, 8.291, 9.607], [9.526, 6.662, 10.258], [0.785, 8.287, 5.193], [6.517, 0.559, 9.327], [10.037, 0.51, 6.619], [9.03, 0.555, 4.064], [0.832, 8.177, 0.526], [10.375, 1.303, 1.431], [0.693, 5.569, 2.01], [2.53, 3.509, 10.28], [10.444, 2.753, 4.648], [5.707, 6.143, 9.893], [9.005, 7.04, 7.36], [8.19, 4.32, 5.803], [1.145, 0.224, 10.427], [6.589, 4.654, 2.405], [6.893, 0.996, 6.029], [8.806, 4.733, 8.452], [6.468, 9.787, 3.593], [1.427, 9.079, 8.529], [10.403, 3.695, 10.683], [2.052, 3.586, 7.103], [3.707, 9.931, 4.224], [8.669, 9.867, 1.269], [9.76, 9.26, 9.413], [5.989, 9.967, 0.592], [0.579, 5.841, 8.04], [2.322, 2.759, 4.775], [6.98, 6.464, 4.351], [10.246, 9.002, 3.003], [4.43, 8.516, 8.981], [1.21, 0.436, 4.778], [2.028, 6.367, 10.051], [4.258, 5.761, 1.415], [4.777, 2.997, 1.301], [10.17, 3.167, 7.029], [3.384, 8.693, 6.652], [4.172, 6.401, 5.429], [1.923, 7.672, 2.96], [6.404, 7.739, 1.799], [4.943, 3.315, 6.757], [6.498, 6.364, 7.425], [6.016, 8.702, 6.307], [9.917, 5.729, 4.764]], "Zr": [[3.546, 4.333, 5.83], [5.652, 2.576, 3.061], [7.744, 6.27, 9.144], [5.447, 10.545, 5.444], [5.242, 1.218, 0.137], [2.493, 6.912, 1.177], [2.724, 1.032, 3.48], [0.381, 7.581, 9.358], [2.888, 8.051, 4.812], [0.246, 10.005, 1.261], [8.024, 8.643, 2.773], [0.112, 7.086, 3.553], [4.659, 7.211, 7.421], [8.576, 2.18, 5.805], [0.144, 0.03, 8.647], [1.195, 2.222, 0.215], [5.2, 5.989, 3.32], [0.931, 3.902, 3.515], [7.535, 7.493, 6.018]]}}, "structure_relaxed_by_dft": {"cubic_cell_side_angstrom": 10.771, "positions_angstrom": {"Hf": [[9.887, 5.223, 6.772], [4.812, 9.476, 2.391], [5.922, 1.944, 7.861], [3.248, 10.151, 8.303], [7.938, 10.123, 10.139], [2.133, 4.719, 8.808], [9.422, 2.869, 9.006], [10.362, 10.038, 4.944], [1.028, 2.028, 6.283], [8.844, 1.812, 2.536], [5.778, 4.482, 0.385], [5.486, 8.011, 10.663], [8.22, 4.845, 3.851], [9.632, 5.277, 0.919]], "O": [[1.806, 2.646, 2.245], [4.643, 4.185, 4.02], [7.582, 2.807, 3.992], [1.856, 0.569, 7.42], [0.523, 2.14, 8.898], [4.637, 0.386, 7.202], [7.791, 4.824, 0.063], [7.091, 1.687, 1.623], [1.795, 10.55, 2.245], [9.152, 0.925, 9.594], [8.73, 8.613, 4.846], [3.751, 0.621, 9.811], [1.879, 5.47, 4.531], [8.997, 6.63, 2.497], [5.719, 3.004, 9.708], [4.351, 0.666, 2.048], [9.462, 3.851, 2.479], [3.6, 5.555, 7.801], [3.752, 8.458, 0.881], [4.283, 7.73, 3.346], [7.853, 2.427, 7.752], [4.666, 1.47, 4.41], [7.242, 8.28, 9.598], [9.529, 6.656, 10.246], [0.764, 8.283, 5.209], [6.514, 0.546, 9.334], [10.027, 0.524, 6.617], [9.026, 0.546, 4.07], [0.822, 8.18, 0.513], [10.359, 1.291, 1.406], [0.702, 5.598, 2.019], [2.563, 3.485, 10.27], [10.434, 2.747, 4.651], [5.733, 6.131, 9.912], [9.022, 7.031, 7.334], [8.197, 4.363, 5.801], [1.139, 0.219, 10.412], [6.611, 4.651, 2.401], [6.865, 1.009, 6.018], [8.83, 4.737, 8.442], [6.445, 9.757, 3.604], [1.428, 9.087, 8.527], [10.457, 3.725, 10.665], [2.013, 3.635, 7.087], [3.691, 9.914, 4.217], [8.667, 9.823, 1.246], [9.742, 9.251, 9.375], [5.983, 9.95, 0.601], [0.583, 5.858, 8.038], [2.311, 2.796, 4.783], [7.004, 6.472, 4.338], [10.244, 9.053, 3.011], [4.422, 8.516, 8.993], [1.209, 0.445, 4.79], [2.002, 6.343, 10.082], [4.271, 5.75, 1.404], [4.789, 2.994, 1.325], [10.16, 3.172, 7.035], [3.388, 8.698, 6.639], [4.235, 6.408, 5.45], [1.875, 7.759, 2.942], [6.373, 7.717, 1.826], [4.921, 3.299, 6.786], [6.507, 6.357, 7.429], [6.035, 8.722, 6.337], [10.038, 5.601, 4.701]], "Zr": [[3.565, 4.347, 5.844], [5.669, 2.585, 3.083], [7.748, 6.257, 9.143], [5.411, 10.539, 5.441], [5.244, 1.209, 0.159], [2.478, 6.889, 1.206], [2.708, 1.055, 3.486], [0.375, 7.583, 9.344], [2.862, 7.985, 4.821], [0.24, 10.004, 1.25], [8.005, 8.643, 2.783], [0.091, 7.127, 3.56], [4.669, 7.22, 7.428], [8.572, 2.183, 5.818], [0.132, 0.036, 8.638], [1.221, 2.215, 0.216], [5.222, 6.001, 3.31], [0.923, 3.967, 3.558], [7.527, 7.49, 6.026]]}}, "run_times": ["melt and quench on the learned potential PET-MAD-S 1.6 (with VASP's single points, to correct its pressure), 6 runs (99 to 102 atoms): 5,641 to 10,044 s each on 4 vCPUs (AMD EPYC, Intel Xeon).", "r²SCAN+rVV10 relaxation in VASP, 6 runs (99 to 102 atoms): 300 to 795 s each on 16 vCPUs (AMD EPYC, Intel Xeon).", "r²SCAN response to a field in VASP, 4 runs (99 to 102 atoms): 1,273 to 2,309 s each on 16 vCPUs (AMD EPYC).", "r²SCAN+rVV10 force constants in VASP, 4 runs (99 to 102 atoms): 419 to 910 s each on 16 vCPUs (AMD EPYC, Intel Xeon).", "r²SCAN+rVV10 elastic constants in VASP, 6 runs (99 to 102 atoms): 791 to 1,302 s each on 16 vCPUs (AMD EPYC, Intel Xeon).", "HSE06 levels in VASP, 4 runs (99 to 102 atoms): 243 to 324 s each on 16 vCPUs (AMD EPYC).", "r²SCAN optical spectrum in VASP, 4 runs (99 to 102 atoms): 589 to 1,066 s each on 16 vCPUs (AMD EPYC, Intel Xeon)."]}